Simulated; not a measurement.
{"property": "capture of carriers at a defect's level", "host": "β-Si₃N₄", "formula": "Si3N4", "space_group": "P6_3/m", "defect": "Mg on a site of Si next to P on a site of Si", "symbol": "Mg_Si–P_Si", "level": "(+1/0)", "series": ["Capture at the levels of Mg_Si–P_Si in β-Si₃N₄", "Capture at the (+1/0) level of Mg_Si in β-Si₃N₄, alone and with a neighbouring defect", "Capture at the (+1/0) level of P_Si in β-Si₃N₄, alone and with a neighbouring defect"], "method": "Every value is calculated by DFT, and not measured, in our plane-wave PAW DFT code. Each is under its method's name: the screened hybrid HSE06; DD-r²SCAN, which is r²SCAN with a share of 1/ε∞ = 0.248 of unscreened exact exchange; the middle-range hybrid HISS; or plain r²SCAN, whose gap is too narrow. The cell has 168 sites, on r²SCAN's lattice, with one mean-value k-point and smooth cutoffs centred on 480 eV (HSE06 and HISS) and 510 eV (DD-r²SCAN and r²SCAN). Each charge's start came from a search of many sites, shapes and spins in r²SCAN and HSE06, on an earlier build. HSE06 relaxed those starts. To find two states that a downhill path joins, one charge's structure is then given the other charge and relaxed. Each method relaxed both states at those spins, and followed each along the line through the minima, with closed shells kept unpolarised. Lower electronic states were searched for at both minima's structures, and not at the other points. The points take a looser SCF tolerance than the default, which moved a test's energy by under 0.2 meV. Where the carrier leaves its orbital on the defect, the difference of the two curves is extended as a straight line. Levels have Kumagai and Oba's correction (Phys. Rev. B 89, 195205), and count from that method's own band edges. The ions beyond the cell are added, as a second vibration that a point charge displaces, to the relaxation energies, Huang–Rhys factors, light, barriers and cross-sections. Cross-sections follow Alkauskas, Yan and Van de Walle (Phys. Rev. B 90, 075202), on each method's anharmonic curves. All take HSE06's electron–phonon coupling with the bands within 26 meV of the edge, uncorrected for the cell's charge, and a point charge's Sommerfeld factor at HSE06's harmonic mean mass. That analysis is by our own code. There is no spin–orbit coupling, dispersion term, vibrational entropy or narrowing of the gap by vibrations.", "lab_check": {"result": "This kind missed most of the marks that were set before it was compared with measurements. Only its levels passed. The figures are HSE06's, mostly for Si, Ge and GaN, and no gate oxide or silicon nitride was checked.", "levels": "Passed in HSE06 and DD-r²SCAN, and missed in the other two. 55 of 57 were found, and missed by 0.13 eV on average (10% of the gap), and by up to 0.67. DD-r²SCAN's missed by 0.13, HISS's by 0.18 and r²SCAN's by 0.28. Differences within a host missed by 0.14 eV, which is 90% of their mean size, though those over 0.2 eV had the right sign in 93% of pairs. The only three in oxides (Ga₂O₃ and ZnO) were all about 0.4 eV too shallow (34 to 71% of their depth). HSE06's gaps of GaN and AlN are 8% too narrow, and the other hybrids' 5 to 16% too wide. Oxides' gaps may be further off.", "relaxation_energies": "Missed. 20 were too large by 0.17 eV on average (53% of the measured mean), as an offset and not a factor, and the other hybrids' were larger still. In GaN about 0.07 eV of that comes from how the measured ones are defined. Changes within a host were good to 28%, and those over 0.1 eV had the right sign in 96% of pairs. Ten phonon energies were 37% too low, largely as they leave out the ions beyond the cell.", "light": "Missed. All 16 energies were too low, by 0.45 eV on average (17%; DD-r²SCAN's missed by 12% and HISS's by 11%) and by up to 1.3 in ZnO, though changes over 0.2 eV within a host all had the right sign. Ten widths in GaN were within 11% on average, but their order was unreliable.", "cross_sections": "Missed badly. 30 of 44 got a value. The 16 that release under three times their relaxation energy were off by a median factor of 10, and by up to 10⁵. The other 14 were off by a median factor of about 6,000, and by up to 10¹⁰ or more, nearly all too low, as were all 7 at attractive centres.", "barriers": "Missed. The cross-sections' own had a value for only 11, which missed by 0.02 eV on average, or as much as their size. Of the 16 classical barriers on the curves, 8 were under 0.1 eV, and the rest were 0.12 to 2.3 eV. So a high barrier or a small cross-section here doesn't show that the real capture is slow."}, "known_error": "A random sample, of 69 levels of 25 defects, was repeated in HSE06 in a cell about twice as large, at one k-point. In gaps over 2 eV the levels moved by 0.3% of the gap on average, the relaxation energies by 1.5% of their mean and the barriers by 5% of theirs. In narrower gaps those were 1.3%, 7% and 27%, the last mostly in a few cases. Cross-sections typically moved under twofold, but at worst by over 10⁵ (in Ge). By the later, fuller set of those repeats, about one in nine distances between the minima, and one in seven Huang–Rhys factors, moved by 10% or more. Searching 26 crossings in all coordinates changed their barriers by about 20% of their mean, and lowered 5 by over 0.1 eV. In a small cell, VASP's HSE06 repeated 172 sums of the two relaxation energies to 0.3% of their mean in the wider gaps, and to 0.5% in the narrower. In one more it ended in another electronic state, and was 55% higher. A barrier that rests on an extended curve is rough. Searching 61 defects again, with three times the random moves, found a lower state at 7 of their 183 stable charges (4%).", "definitions": "Q is the mass-weighted distance along the straight line from the higher charge's minimum (x = 0) to the lower's (x = 1). A charge's relaxation energy is its energy at the other's structure above its own minimum. Its phonon energy is from the cell's curvature along Q about that minimum, and its Huang–Rhys factor counts the phonons in its relaxation. A barrier on the curves is the least classical energy at which the two states meet, with the carrier at its band's edge. Tunnelling or a crossing off the line can make a real activation energy far lower, and a repulsive centre's field adds to it. Marcus's is (released − λ)²/4λ, for the mean relaxation energy λ, where the two are within twofold. A capture is inverted if it releases more than the final charge's relaxation energy. Light's energies are vertical ones, between the level and that band's edge. They're given where they lie in the gap and both charges keep the carrier on the defect, and don't show that it glows. A width is at half height, for a Gaussian. It takes one vibration along the line for all those in the cell, and so is narrower than they would give wherever soft and stiff ones both take part. A cross-section is for direct capture by many phonons alone, into one final structure, and is the coefficient over √(3kT/m), with the density-of-states mass. It leaves out capture through excited or hydrogen-like states, other vibrations, Auger capture and light, so a real one can be far larger. The carrier is taken to be in its band, though many oxides trap holes by themselves. A host's atom between the sites, with an empty site beside it, has sometimes just swung aside by about 1 Å, with its bonds whole. A small v is a vacancy.", "band_gap_eV": {"HSE06": 5.77, "DD-r²SCAN": 6.95, "HISS": 6.62, "r²SCAN": 4.99}, "level_above_valence_band_eV": {"HSE06": 0.1, "DD-r²SCAN": 0.65, "HISS": 0.53}, "distance_between_the_minima_u½Å": {"HSE06": 0.93, "DD-r²SCAN": 1.0, "HISS": 1.03}, "longest_move_of_an_atom_Å": {"HSE06": 0.09, "DD-r²SCAN": 0.1, "HISS": 0.11}, "part_of_each_relaxation_energy_from_ions_beyond_the_cell_eV": 0.21, "states": [{"charge": 1, "net_spin_μB": 2, "structure_in_HSE06": "One P lies on a 4-fold site of Si, with 4 N at 1.57 to 1.69 Å. One Mg lies on a 4-fold site of Si, with 4 N at 1.91 to 1.98 Å. Those two atoms are 2.90 Å apart.", "relaxation_is_a_rough_one_from_an_extended_curve_in": "HSE06, DD-r²SCAN and HISS", "relaxation_energy_eV": {"HSE06": 0.54, "DD-r²SCAN": 0.73, "HISS": 0.87}, "phonon_energy_meV": {"HSE06": 61, "DD-r²SCAN": 70, "HISS": 73}, "Huang_Rhys_factor": {"HSE06": 7.1, "DD-r²SCAN": 9.0, "HISS": 11.0}}, {"charge": 0, "net_spin_μB": 1, "structure_in_HSE06": "One P lies on a 4-fold site of Si, with 4 N at 1.57 to 1.69 Å. One Mg lies on a 4-fold site of Si, with 4 N at 1.92 to 2.00 Å. Those two atoms are 2.94 Å apart.", "relaxation_energy_eV": {"HSE06": 0.79, "DD-r²SCAN": 0.93, "HISS": 1.0}, "phonon_energy_meV": {"HSE06": 78, "DD-r²SCAN": 81, "HISS": 82}, "Huang_Rhys_factor": {"HSE06": 9.0, "DD-r²SCAN": 11.0, "HISS": 11.0}}], "electron_capture": {"reaction": "Mg_Si–P_Si(+1) + e⁻ → Mg_Si–P_Si(0)", "centre": "attractive", "energy_released_eV": {"HSE06": 5.67, "DD-r²SCAN": 6.3, "HISS": 6.09}, "barrier_rests_on_an_extended_curve_in": "HSE06, DD-r²SCAN and HISS", "barrier_on_the_curves_eV": {"HSE06": "over 2.5", "DD-r²SCAN": "over 2.5", "HISS": "over 2.5"}, "Marcus's_barrier_eV": {"HSE06": "over 2.5", "DD-r²SCAN": "over 2.5", "HISS": "over 2.5"}, "emitted_light_eV": {"HSE06": 4.88, "DD-r²SCAN": 5.37, "HISS": 5.09}, "its_width_at_0_K_eV": {"HSE06": 0.65, "DD-r²SCAN": 0.68, "HISS": 0.7}, "doubts_on_the_cross_section": "In HSE06 the capture releases over three times its relaxation energy, where one vibration gives far too little, and other routes usually take over. An attractive centre often captures much faster through its hydrogen-like states.", "direct_multiphonon_cross_section_at_300_K_cm²": {"HSE06": "under 1e-24", "DD-r²SCAN": "under 1e-24", "HISS": "under 1e-24"}, "in_HSE06": {"coupling_eV_per_u½Å": 0.013, "coupling_taken_at": "Mg_Si–P_Si(+1)", "Sommerfeld_factor_at_300_K": 14.0}}, "hole_capture": {"reaction": "Mg_Si–P_Si(0) + h⁺ → Mg_Si–P_Si(+1)", "centre": "neutral", "energy_released_eV": {"HSE06": 0.1, "DD-r²SCAN": 0.65, "HISS": 0.53}, "barrier_rests_on_an_extended_curve_in": "HSE06, DD-r²SCAN and HISS", "barrier_on_the_curves_eV": {"DD-r²SCAN": 0.0, "HISS": 0.04}, "Marcus's_barrier_eV": {"HSE06": 0.12, "DD-r²SCAN": 0.01, "HISS": 0.04}, "absorbed_light_that_frees_the_carrier_eV": {"HSE06": 0.89, "DD-r²SCAN": 1.58, "HISS": 1.53}, "doubts_on_the_cross_section": "A value over 4.2e-14 cm² passes what s-wave scattering allows at 300 K, so it only shows that the capture is very fast.", "direct_multiphonon_cross_section_at_300_K_cm²": {"HSE06": 9e-15, "DD-r²SCAN": 1.7e-13, "HISS": 6.1e-14}, "its_range_among_the_hybrids_in_decades": 1.3, "in_HSE06": {"coupling_eV_per_u½Å": 0.28, "coupling_taken_at": "Mg_Si–P_Si(+1)", "Sommerfeld_factor_at_300_K": 1.0, "coefficient_at_300_K_cm³_per_s": 1e-07, "cross_section_cm²": {"150 K": 1.1e-14, "450 K": 9.7e-15}, "its_activation_energy_near_300_K_eV": 0.0}}, "agreement_between_methods": {"the_level_lies": {"in the gap's lower half": "HSE06, DD-r²SCAN and HISS"}, "the_lower_barrier_on_the_curves_is": {"the hole's": "HSE06, DD-r²SCAN and HISS"}, "the_electron's_capture_is": {"inverted": "HSE06, DD-r²SCAN and HISS"}, "the_hole's_capture_is": {"not inverted": "HSE06, DD-r²SCAN and HISS"}, "range_of_λ_among_the_hybrids_as_percent_of_its_mean": 33}, "atoms_in_HSE06": {"orbital_that_takes_the_carrier": "By Löwdin's projections at x = 0.5 and one k-point, which can make like atoms differ, it has 46% on N6 (mostly p) and 6% on N5 (mostly p), and 15% on the half of the atoms that is furthest from the defect.", "bonds_and_near_distances_that_change_most_Å_from_+1_to_0": ["N6–Si2 1.737 → 1.650", "N6–Si1 1.722 → 1.646", "N6–Mg1 1.976 → 1.918", "Si1–N9 1.744 → 1.773", "Si2–N10 1.708 → 1.736", "Si2–N8 1.743 → 1.770"], "columns": "atom | place at x = 0, in Å from the defect's middle | move to x = 1, in Å | moments at x = 0 and 1, in μB | Bader charges likewise", "nearest_atoms": ["P1 | -0.02 -0.02 -1.45 | 0.00 0.00 0.01 | 0.00 0.00 | 3.61 3.60", "Mg1 | 0.02 0.02 1.45 | -0.03 0.03 0.04 | 0.03 0.01 | 1.70 1.70", "N1 | 0.01 0.98 -0.24 | 0.00 0.00 0.01 | 0.00 0.00 | -2.31 -2.31", "N2 | -0.04 0.85 -2.87 | 0.00 0.00 0.00 | 0.00 0.00 | -2.32 -2.32", "N3 | -1.34 -1.04 -1.43 | 0.00 0.00 0.00 | 0.00 0.00 | -2.31 -2.31", "N4 | 1.32 -1.04 -1.37 | 0.00 0.00 0.00 | 0.04 0.04 | -2.28 -2.29", "N5 | -1.50 -1.14 1.50 | 0.00 -0.03 -0.01 | 0.02 0.00 | -2.36 -2.38", "N6 | 0.03 1.03 3.15 | 0.01 0.00 -0.01 | 0.61 0.00 | -1.81 -2.38", "N7 | 1.56 -1.23 1.52 | -0.01 0.01 -0.01 | 0.64 0.64 | -1.78 -1.78", "Si1 | 0.00 -0.06 4.48 | -0.01 0.04 -0.07 | 0.04 0.01 | 3.19 3.19", "Si2 | -0.18 2.74 2.98 | -0.01 -0.09 0.01 | 0.04 0.00 | 3.19 3.19", "N8 | -1.03 3.02 1.48 | 0.01 0.02 -0.01 | 0.02 0.00 | -2.37 -2.39", "N9 | 1.40 -1.09 4.31 | 0.00 0.00 0.01 | 0.11 0.09 | -2.31 -2.32", "N10 | 1.42 3.34 2.94 | -0.01 0.01 0.00 | 0.01 0.00 | -2.39 -2.40"]}, "curves_in_HSE06": {"columns": "x | Q in u½Å | the cell's energy in eV above its own minimum, of Mg_Si–P_Si(+1) | of Mg_Si–P_Si(0). Brackets mark a point that the curve leaves out, as one charge's electrons are changing their state there or before it, and a dash one that wasn't obtained.", "points": ["-2.49 | -2.30 | 2.583 | –", "-1.81 | -1.68 | 1.390 | –", "-1.19 | -1.10 | 0.602 | –", "-0.65 | -0.61 | 0.179 | (1.283)", "0.00 | 0.00 | 0.000 | 0.583", "0.25 | 0.23 | 0.022 | 0.334", "0.50 | 0.46 | 0.074 | 0.151", "0.75 | 0.69 | (0.131) | 0.039", "1.00 | 0.93 | (0.188) | 0.000", "1.48 | 1.37 | (0.398) | 0.149", "1.96 | 1.81 | (0.874) | 0.613", "2.43 | 2.25 | (1.673) | 1.413", "2.91 | 2.70 | (2.867) | 2.615"]}, "host_crystal": {"primitive_cell_Å": ["0.0000 0.0000 -2.9061", "3.8027 -6.5865 0.0000", "-7.6055 0.0000 0.0000"], "supercell_matrix": [[0, 2, 1], [0, 1, -1], [-4, -1, 0]], "nearest_image_Å": 13.2, "means_over_directions_in_r²SCAN": {"optical_permittivity": 4.02, "static_permittivity": 7.75, "mean_longitudinal_optical_phonon_meV": 130}, "masses_of_one_band_and_valley_in_HSE06": {"electron": {"density_of_states": 0.71, "harmonic_mean": 0.47}, "hole": {"density_of_states": 1.0, "harmonic_mean": 0.96}}}, "notes_on_the_results": {"notes_with_values_in_HSE06_unless_they_name_another_method": ["In r²SCAN a carrier spread over the cell on relaxing, so there are no values."]}, "run_times": ["HSE06 relaxation and search for lower electronic states in our DFT code, 3 runs (168 atoms): 21 to 29 s each on one H100.", "HSE06 in our DFT code: both charges' relaxations, the points of both curves, and the searches for lower electronic states (168 atoms): 162 s on one H100.", "HSE06 relaxation of the perfect supercell, and band edges in the primitive cell, in our DFT code (168 atoms): 27 s on one H200.", "HSE06 electron–phonon couplings with the band edges in our DFT code (168 atoms): 76 s on one H100.", "DD-r²SCAN in our DFT code: both charges' relaxations, the points of both curves, and the searches for lower electronic states (168 atoms): 198 s on one H100.", "DD-r²SCAN relaxation of the perfect supercell, and band edges in the primitive cell, in our DFT code (168 atoms): 17 s on one H200.", "HISS in our DFT code: both charges' relaxations, the points of both curves, and the searches for lower electronic states (168 atoms): 215 s on one H100.", "HISS relaxation of the perfect supercell, and band edges in the primitive cell, in our DFT code (168 atoms): 37 s on one H200.", "r²SCAN in our DFT code: both charges' relaxations, the points of both curves, and the searches for lower electronic states (168 atoms): 660 s on 32 vCPUs (Intel Xeon 6975P-C).", "r²SCAN relaxation of the perfect supercell, and band edges in the primitive cell, in our DFT code (168 atoms): 12 s on 32 vCPUs (AMD EPYC)."]}